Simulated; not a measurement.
{"formula": "La7Rh3", "space_group": "P6_3mc", "property": "Bader charges", "method": {"name": "r²SCAN, with Bader's analysis of the density", "program": "our DFT code", "known_error": "In our tests on over 100 crystals, our DFT code's and VASP's mean charges of an element differed by 0.01 e in the median, and by about 0.3 e at most, in perchlorates, where our DFT code's match a calculation with all the electrons."}, "notes": ["Sites are numbered by element in the order of the structure's list, and are given only where an element's atoms differ by 0.05 e or more.", "A Bader charge is not an oxidation state: in a salt it's usually smaller, and in an alloy it also counts how the atoms share the space.", "Our own script averages the atoms' charges, and gives any maximum of the density on a bond between two like atoms of a non-metal or metalloid to those atoms.", "Electrons between the atoms, as in an electride, count as an atom's unless the density has a maximum there."], "values": {"mean_charges_e": {"La": 0.8, "Rh": -1.87}, "charges_of_unlike_sites_e": {"La1": 0.81, "La2": 0.88, "La3": 0.72}, "mean_basin_volumes_Å3": {"La": 29.0, "Rh": 30.3}}, "structure": {"cell": {"a": 10.098, "c": 6.659}, "sites": [["La", "2b", "1/3", "2/3", 0], ["La", "6c", 0.1243, 0.8757, 0.245], ["La", "6c", 0.4628, 0.5372, 0.5427], ["Rh", "6c", 0.1871, 0.8129, 0.7744]], "relaxed_in": "r²SCAN", "starting_structure": "a calculated one from the Materials Project"}, "ground_state": {"method": "r²SCAN", "program": "our DFT code", "energy_above_hull_meV_per_atom": 0, "magnetic_order": "none"}, "run_times": {"this_property": ["Our DFT code, r²SCAN single point with Bader charges (20 atoms, 200 k-points): 34 s on 16 vCPUs (AMD EPYC)."]}}